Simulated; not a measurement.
{"formula": "C14H14O4", "space_group": "P-1", "property": "refractive index and optical absorption", "method": {"name": "r²SCAN+rVV10 by independent particles, moved to HSE06's gap, without excitons, local fields, phonons or spin–orbit coupling", "program": "dft", "known_error": "In our tests on three crystals of molecules or rare-gas atoms the refractive index was 6 to 9% too high, partly because their relaxed cells are denser than the measured ones."}, "notes": ["Local fields, which are strong in a molecule or a molecular ion, would lower the index most along its bonds, and can halve the birefringence, though they hardly changed a carbonate's.", "The onsets rest on HSE06's gap, which is too narrow in such crystals, and leave out excitons, which lower a real edge and so take back much of that error, or reverse it. In our two tests, that gap lay 0.3 and 0.4 eV above the measured edge of absorption.", "Coordinates of k are in the reciprocal axes of the conventional cell.", "The remaining notes are on the crystal's structure and ground state.", "In a crystal of molecules, the gap in r²SCAN+rVV10 was typically 35 to 45% narrower than by G₀W₀ in our tests."], "values": {"refractive_index_at_long_wavelengths": 1.8, "electronic_permittivity": 3.23, "refractive_index_at_589_nm": 1.86, "refractive_index_at_589_nm_by_polarisation": {"at 31° from c": 1.6, "at 57° from b": 1.89, "at 34° from b": 2.07}, "birefringence_at_long_wavelengths": 0.373, "birefringence_at_589_nm": 0.468, "abbe_number": 14, "onset_of_direct_absorption_at_1_per_μm_eV": 3.56, "onset_above_band_gap_eV": 0.08, "onset_of_direct_absorption_at_10_per_μm_eV": 3.64, "direct_absorption_at_589_nm_per_μm": 0, "efficiency_of_an_ideal_solar_cell_0.5_μm_thick_by_direct_absorption_percent": 1.0}, "structure": {"cell": {"a": 7.919, "b": 8.597, "c": 8.665, "alpha": 86.04, "beta": 70.84, "gamma": 80.84}, "sites": [["C", "2i", 0.0144, 0.4974, 0.2347], ["C", "2i", 0.022, 0.7824, 0.6907], ["C", "2i", 0.0526, 0.0469, 0.2769], ["C", "2i", 0.0751, 0.3372, 0.2023], ["C", "2i", 0.1041, 0.6105, 0.132], ["C", "2i", 0.1218, 0.8847, 0.7591], ["C", "2i", 0.2036, 0.3081, 0.5995], ["C", "2i", 0.2188, 0.0114, 0.1392], ["C", "2i", 0.2258, 0.2909, 0.0659], ["C", "2i", 0.2541, 0.5655, 0.9957], ["C", "2i", 0.2908, 0.9254, 0.6441], ["C", "2i", 0.2943, 0.1255, 0.0383], ["C", "2i", 0.3142, 0.4073, 0.9612], ["C", "2i", 0.466, 0.5329, 0.2882], ["H", "2i", 0.0319, 0.967, 0.3813], ["H", "2i", 0.0564, 0.7346, 0.1541], ["H", "2i", 0.0954, 0.7495, 0.5653], ["H", "2i", 0.1045, 0.2491, 0.5724], ["H", "2i", 0.114, 0.8674, 0.8858], ["H", "2i", 0.2409, 0.2479, 0.7016], ["H", "2i", 0.2834, 0.8898, 0.1228], ["H", "2i", 0.3233, 0.3051, 0.4918], ["H", "2i", 0.3225, 0.6556, 0.9178], ["H", "2i", 0.362, 0.5989, 0.3866], ["H", "2i", 0.415, 0.0949, 0.9359], ["H", "2i", 0.404, 0.4538, 0.2365], ["H", "2i", 0.4315, 0.5353, 0.6649], ["H", "2i", 0.4732, 0.033, 0.3744], ["O", "2i", 0.137, 0.4695, 0.6334], ["O", "2i", 0.309, 0.958, 0.4987], ["O", "2i", 0.4207, 0.9237, 0.7083], ["O", "2i", 0.4563, 0.3531, 0.8294]], "relaxed_in": "r²SCAN+rVV10", "starting_structure": "a measured one from the Crystallography Open Database"}, "ground_state": {"method": "r²SCAN+rVV10", "program": "dft", "energy_above_hull_meV_per_atom": 222, "magnetic_order": "none"}, "notes_on_the_results": {"notes": ["Every transition is moved up by 0.76 eV, which makes the least direct gap 3.56 eV, as in HSE06. The band gap in HSE06 is 3.48 eV, and without phonons nothing is absorbed between the two.", "The transition across r²SCAN+rVV10's least direct gap, at the zone-boundary point k = (0.5, 0.5, 0), is forbidden or nearly so: its Kane energy 2|p|²/m is under 0.01 eV. The first transition at that point whose mean Kane energy is 1 eV or more lies 0.84 eV higher. But absorption is strong just above that gap, so the transition across the least direct gap doesn't describe the edge.", "Some polarisation reaches 1 per μm at 3.56 eV, and at 4.36 eV all of them do, a spread of 0.80 eV. The first polarisation lies at 32° from b and the last at 35° from c, 78° apart.", "Up to 11 eV, the mean ε₂, smoothed by 0.1 eV, has 8 peaks, of which the lowest in energy and the most prominent are 3.5 at 3.8 eV, 2.7 at 4.4 eV, 2.6 at 5.0 eV and 2.2 at 6.1 eV.", "The remaining notes are on the crystal's structure and ground state.", "Its volume ends 5% smaller than in the measured structure from which it began. The calculation leaves out thermal and zero-point expansion."]}, "run_times": {"this_property": ["HSE06 single point with band energies (64 atoms, 3×3×3 k-mesh, bands at 8 k-points): 43 s on 32 vCPUs (Intel Xeon).", "r²SCAN+rVV10 single point with independent-particle optics (64 atoms, 36 k-points, 236 bands, k·p interpolation between the k-points): 34 s on 16 vCPUs (AMD EPYC).", "r²SCAN+rVV10 single point with independent-particle optics (64 atoms, 36 k-points, 1 k-point for the optics, 86 empty bands): 39 s on 16 vCPUs (Intel Xeon).", "Together these used 42 vCPU-minutes."]}}